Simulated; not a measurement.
{"formula": "Fr2Rb3H5", "space_group": "C2/m", "property": "refractive index and optical absorption", "method": {"name": "r²SCAN+rVV10 by independent particles, moved to HSE06's gap, without excitons, local fields, phonons or spin–orbit coupling", "program": "dft", "known_error": "In our tests on 54 crystals with direct gaps over 1.2 eV, it missed the refractive index measured below the gap by 3% on average, while Abbe numbers were about a quarter too high, and absorption near the edge was often only half the measured."}, "notes": ["The onsets share the error of HSE06's gap. In our tests on 150 semiconductors to which it gave 1 to 4 eV, HSE06 missed the measured gap by 0.3 eV on average, and was up to about 1 eV too narrow in ionic ones.", "Coordinates of k are in the reciprocal axes of the conventional cell.", "The remaining notes are on the crystal's structure and ground state.", "Nearly all the compounds of Fr from which the hull is built are copies of like elements' compounds, so a missing competing phase is likelier than usual.", "The gap in r²SCAN+rVV10 is typically 20 to 30% too narrow, by our tests."], "structure": {"cell": {"a": 15.228, "b": 4.318, "c": 10.945, "beta": 125.67}, "sites": [["Fr", "4i", 0.1749, 0, 0.7701], ["Rb", "2a", 0, 0, 0], ["Rb", "4i", 0.3875, 0, 0.6236], ["H", "2d", 0, 0.5, 0.5], ["H", "4i", 0.1979, 0, 0.3105], ["H", "4i", 0.408, 0, 0.0858]], "relaxed_in": "r²SCAN+rVV10", "starting_structure": "a guess, made by putting other elements into another crystal's structure, with its cell estimated from like compounds, by learned potentials and a fit to DFT's volumes"}, "values": {"refractive_index_at_long_wavelengths": 1.7, "electronic_permittivity": 2.89, "refractive_index_at_589_nm": 1.76, "refractive_index_at_589_nm_by_polarisation": {"nearly perpendicular to the ab plane": 1.75, "at 4° from a": 1.76, "along b": 1.77}, "birefringence_at_long_wavelengths": 0.01, "birefringence_at_589_nm": 0.012, "abbe_number": 15, "onset_of_direct_absorption_at_1_per_μm_eV": 3.47, "onset_above_band_gap_eV": 0.05, "onset_of_direct_absorption_at_10_per_μm_eV": 4.04, "direct_absorption_at_589_nm_per_μm": 0, "efficiency_of_an_ideal_solar_cell_0.5_μm_thick_by_direct_absorption_percent": 1.4}, "ground_state": {"method": "r²SCAN+rVV10", "program": "dft", "energy_above_hull_meV_per_atom": 21, "magnetic_order": "none"}, "notes_on_the_results": {"notes": ["Every transition is moved up by 0.62 eV, which makes the least direct gap 3.43 eV, as in HSE06. That is also its band gap, to within 0.02 eV.", "The transition across r²SCAN+rVV10's least direct gap, at the zone-boundary point k = (1, 0, −0.5), is allowed: its Kane energy 2|p|²/m is 1.38 eV, as a mean over polarisations.", "Some polarisation reaches 1 per μm at 3.44 eV, and at 3.99 eV all of them do, a spread of 0.55 eV. The first polarisation lies at 12° from c and the last along b, 90° apart.", "Up to 10 eV, the mean ε₂, smoothed by 0.1 eV, has peaks of 2.7 at 4.6 eV and 2.4 at 6.4 eV."]}, "run_times": {"this_property": ["HSE06 single point with band energies (10 atoms, 36 k-points, bands at 3 k-points): 9 s on 16 vCPUs (Intel Xeon).", "r²SCAN+rVV10 single point with independent-particle optics, 2 runs (10 atoms, 81 k-points): 55 s (1 k-point for the optics, 23 empty bands) and 14 min (52 empty bands, k·p interpolation between the k-points) on 4 vCPUs (Intel Xeon).", "Together these used 63 vCPU-minutes."]}}